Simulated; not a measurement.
{"fragment": "cyclo[CH(SiCl)CHCHCHCH]", "formula": "SiC5H5Cl", "face": "PtSi(011)", "about": "Part of a network of reactions for the thermal atomic layer deposition of PtSi on itself. The slab was cut from the crystal at rev-vdW-DF2's lattice (a = 5.657, b = 3.626, c = 5.967 Å), and is 8.2 Å thick, with its lowest 50% of atoms held and Si outermost. In rev-vdW-DF2 it had the lowest surface energy of 37 endings of 9 low-index faces that aren't polar, each in its smallest cell, at chemical potentials midway between those of the film's equilibria with its two neighbouring solids. In rev-vdW-DF2's tests of this slab with Cl, CO and an adatom, a finer k-mesh than the energies' moved an energy of adsorption by up to 0.02 eV (1.4%), and more held layers by 0.11 eV (9.7%), where the percentages are of those energies' mean size.", "method": "Plane-wave PAW DFT. rev-vdW-DF2 made the structures and vibrations, from starts that learned potentials proposed, and r²SCAN+rVV10, optB88-vdW and RPBE are single points on those structures. optB88-vdW is close kin to rev-vdW-DF2, so their agreement shows little, and RPBE has no dispersion, so it binds large fragments too weakly. A star marks what is adsorbed. Each fragment is alone in its cell on a clean face, where a film that grows is crowded and rough. Energies are electronic, with no zero-point energy unless they say so. The slab is Pt48Si48, with its lowest 48 atoms held, in a cell of 1.58 nm² by 25 Å, with a dipole correction. Its k-mesh is 2×2 shifted for structures and 2×2 shifted for energies, which are extrapolated from a Gaussian smearing of 0.2 eV. Each energy had a search for lower electronic states. rev-vdW-DF2's also tested for a magnet, and the other methods have spin only where it found one. Free molecules and solids were relaxed in rev-vdW-DF2 too, in cells and meshes of their own, and each method has one cutoff for them and the slab. Atoms count as bonded within 1.22 times the sum of their covalent radii plus 0.1 Å, and hollows of different stacking aren't told apart. Wavenumbers are with the slab held still, so by the reduced mass the stretch of a bond to one of its atoms is too low, by up to about half where that atom is much the lighter.", "search": "The learned potential PET-MAD relaxed 112 starts, which were made by docking it at random sites. It then tried 96 changes to the lowest. Another learned potential relaxed 144 more starts. DFT relaxed 5 of the proposed structures.", "known_errors": ["Against 9 binding energies of H, O and small molecules on Ru, Rh and Ir, derived from measurements, the mean absolute error was 0.33 eV (29% of the mean size) in rev-vdW-DF2, 0.49 (43%) in r²SCAN+rVV10, 0.33 (29%) in optB88-vdW and 0.29 (25%) in RPBE. In rev-vdW-DF2, all of them were too strong. RPBE's error is mostly that of NH₃ and two alkanes, which it binds too weakly or not at all. In rev-vdW-DF2, 7 differences between them of over 0.2 eV (0.61 on average) were 25% off, and 100% had the right sign. So rev-vdW-DF2 missed our pass mark (0.2 eV and 25%, with differences under 50% off and 85% right in sign). Trends between faces are barely tested. No measured case had a halogen, a precursor or a large ligand, or was on Mo or a compound.", "A random 75 early fragments were searched again, about three times as hard and from another seed. In rev-vdW-DF2 that found a state over 0.1 eV lower (3% of a mean formation energy) in 6 of them, by at most 0.8 eV. The larger ones among them had had about 50 to 65 starts on PET-MAD, where later ones have 112."], "first_starts_that_became_something_else_on_PET-MAD": {"[Cl][Si]1[CH]2[CH][CH][CH][CH]21*": 13, "cyclo[CH(Si)CHCHCHCH]* + Cl*": 5, "[CH]1[CH][CH]2[Si][CH]2[CH]1* + Cl*": 4, "[CH]1[CH]2[CH]3[CH]4[CH]1[Si]234* + Cl*": 1, "others": 1}, "formation_energy_eV": {"reaction": "HCl(g) + SiH4(g) + 5 CH4(g) → cyclo[CH(SiCl)CHCHCHCH]* + 10 H2(g)", "rev-vdW-DF2": 3.17, "r²SCAN+rVV10": 3.63, "optB88-vdW": 3.16, "RPBE": 5.23, "range": "2.07 eV, 55% of their mean size (0.47 eV without RPBE)", "signs": "agree"}, "in_rev-vdW-DF2": {"bonded": "Si to 1 Pt and 1 Si; C to 1 Si (×2)", "bonds_to_the_slab_Å": {"Si2–Pt(s)": [2.46], "Si2–Si(s)": [2.47], "C9–Si(s)": [1.95], "C11–Si(s)": [1.95]}, "own_bonds_Å": {"Cl1–Si2": 2.11, "Si2–C3": 1.98, "C3–C5": 1.49, "C5–C7": 1.34, "C7–C9": 1.49, "C3–C11": 1.55, "C9–C11": 1.57}, "bader_charge_e": -0.78, "bader_charges_e": {"Cl1": -0.75, "Si2": 1.57, "C3": -0.55, "C5": -0.04, "C7": -0.04, "C9": -0.57, "C11": -0.57}, "work_function_eV": {"clean": 5.07, "with_it": 4.74}, "d_band_centre_of_the_bonded_atoms_when_clean_eV": -3.52, "largest_move_of_a_slab_atom_Å": 0.74, "poses_and_their_eV_above_it_on_the_structures_mesh": [["Si to 1 Pt and 1 Si; C to 1 Si (×2)", 0.0], ["Si to 1 Pt and 1 Si; C to 1 Si (×2)", 0.28], ["Si to 2 Pt and 1 Si; C to 1 Si (×2)", 0.36]], "structure_Å": "Cl1 0.00 0.00 2.51; Si2 -0.43 -1.53 1.13; C3 -0.50 -3.15 2.25; H4 -0.22 -2.71 3.22; C5 -1.86 -3.76 2.29; H6 -2.76 -3.19 2.53; C7 -1.85 -5.08 2.02; H8 -2.73 -5.72 1.98; C9 -0.48 -5.59 1.72; H10 -0.18 -6.42 2.40; C11 0.45 -4.34 1.90; H12 1.17 -4.51 2.71; Pt(s) 1.25 -1.77 -0.65; Si(s) -2.55 -0.94 0.01; Si(s) -0.36 -6.34 -0.07; Si(s) 1.45 -4.01 0.25"}, "run_times": ["a search for a fragment's poses with the learned potential PET-MAD (108 atoms): 850 s on 16 vCPUs (AMD EPYC).", "relaxations with a learned potential, and not DFT (108 atoms): 30 s on one shared H100.", "rev-vdW-DF2 relaxation of a slab, 6 runs (96 to 108 atoms): 43 to 698 s each on 16 vCPUs (AMD EPYC, Intel Xeon).", "rev-vdW-DF2 single point on a slab, with a search for lower electronic states, 3 runs (96 to 108 atoms): 25 to 306 s each on 16 vCPUs (AMD EPYC).", "r²SCAN+rVV10 single point on a slab, with a search for lower electronic states, 2 runs (96 to 108 atoms): 137 to 164 s each on 16 vCPUs (AMD EPYC).", "optB88-vdW single point on a slab, with a search for lower electronic states, 2 runs (96 to 108 atoms): 42 to 51 s each on 16 vCPUs (AMD EPYC).", "RPBE single point on a slab, with a search for lower electronic states, 2 runs (96 to 108 atoms): 25 to 73 s each on 16 vCPUs (AMD EPYC, Intel Xeon).", "rev-vdW-DF2 force constants of an adsorbate by finite differences in the DFT code, 2 runs (108 atoms): 771 to 1,022 s each on 16 vCPUs (AMD EPYC)."]}